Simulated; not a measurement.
{"formula": "Mg2CrSbO6", "space_group": "P2_1/m", "property": "band gap and magnetic moments under pressure", "method": {"name": "r²SCAN+U (U = 1 eV on Cr), from cells of slightly less and more volume with the shape and atoms relaxed, at 0 K", "program": "dft", "known_error": "In our tests of r²SCAN on nine mostly stiff crystals without moments, the gap's dE/d ln V was on average 1.0 eV from the measured one and its dE/dP 7 meV per GPa, though a soft crystal's error per GPa can be many times that, and those tests say nothing of a magnet's slopes."}, "notes": ["The slopes leave out spin–orbit coupling, which can change them.", "The remaining notes are on the crystal's structure and ground state.", "In our tests on oxides, the gap in r²SCAN with a U missed measured ones by 0.5 eV on average, and was about as often too wide as too narrow.", "r²SCAN+U can choose the wrong magnetic order, or give one to a crystal that really has none."], "caution": "The crystal's structure or ground state is in some doubt; see the notes after the results.", "values": {"gap_slope_with_pressure_meV_per_GPa": 17.4, "gap_slope_with_log_volume_eV": -3.21, "least_direct_gap_slope_with_log_volume_eV": -3.21, "log_moment_slope_with_log_volume": 0.13, "hydrostatic_bulk_modulus_GPa": 185}, "structure": {"cell": {"a": 5.098, "b": 7.53, "c": 5.301, "beta": 90.35}, "sites": [["Mg", "2e", 0.0186, 0.25, 0.5722], ["Mg", "2e", 0.5006, 0.25, 0.0398], ["Cr", "2a", 0, 0, 0], ["Sb", "2d", 0.5, 0, 0.5], ["O", "2e", 0.6373, 0.25, 0.4308], ["O", "2e", 0.8746, 0.25, 0.9313], ["O", "4f", 0.1829, 0.0696, 0.3184], ["O", "4f", 0.3226, 0.0695, 0.8105]], "relaxed_in": "r²SCAN+U (U = 1 eV on Cr)", "starting_structure": "a calculated one from the Alexandria database"}, "ground_state": {"method": "r²SCAN+U", "program": "dft", "energy_above_hull_meV_per_atom": 92, "band_gap_eV": 2.35, "band_gap_with_spin_orbit_eV": 2.35, "magnetic_order": "ferromagnetic", "kind_of_order_is_decided_in_this_method": false}, "notes_on_the_results": {"notes": ["With 2% less and more volume (steps of 0.02 in ln V), and the shape and atoms relaxed, in the same magnetic order, the pressure changes by +3.85 and −3.55 GPa, which is a bulk modulus of 185 GPa. Each 1% of volume changes a by 0.38%, b by 0.36% and c by 0.26%, and the angles too.", "The r²SCAN+U gap changes by +66 meV when squeezed and by −62 meV when stretched, so dE/d ln V is −3.21 eV and dE/dP is 17.4 meV per GPa.", "The gap stays direct, so the least direct gap has nearly the same slope.", "The integral of the spin density's size, which is 0.32 μB per atom, changes by −0.25% when squeezed and by +0.27% when stretched, so d ln m/d ln V is 0.13. The net moment doesn't change.", "The remaining notes are on the crystal's structure and ground state.", "The magnetic order is undecided, since the lowest states are too close to rank with confidence."]}, "run_times": {"this_property": ["r²SCAN+U relaxation in a fixed cell, 7 runs (20 atoms, 200 k-points, spin-polarised): from 13 s (1 step) to 47 s (4 steps) on 16 vCPUs (AMD EPYC), summing to 4.1 min.", "r²SCAN+U single point with band energies, 3 runs (20 atoms, 200 k-points, bands at 57 k-points, spin-polarised): 21 to 30 s each on 16 vCPUs (AMD EPYC), summing to 72 s.", "Together these used 85 vCPU-minutes."]}}